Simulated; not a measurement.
{"material": "amorphous SiO₂/largely crystalline HfO₂ with an oxide layer of 75% V and 25% Tc", "family": "dipole layers between amorphous silica and largely crystalline hafnia", "design": {"dopant": "Tc", "codopant": "V", "share": 75}, "added_cations_1e14_per_cm2": {"Tc": 1.81, "V": 5.44}, "method": "Learned potentials made this structure. NEP89 quenched the two films, and PET-MAD relaxed them, and then, with every mass set to 25 u, melted the middle of the stack at 5000 K, held it at 3200 K for 4.5 ps, cooled it to 1400 K in 9 ps and then to 100 K, and relaxed it. r²SCAN at 500 eV (PAW, Γ point, dipole correction) then relaxed it for up to 12 steps, towards 0.12 eV/Å. Atoms tagged 0 stayed where the potentials put them, and those tagged 2 moved as one body. The undoped stacks' and crystalline oxides' values were calculated beforehand in the DFT code, with the same PAW files. A threshold shift is the vacuum step of a blank, which is the same stack with a layer of HfO₂, less this stack's. In trials with Tc alone, no chain of bonds joined the silica to the hafnia in 8 of 11 cells. The shift of such a cell is that of two separate faces with the oxide between them, and not of a bonded gate stack.", "check_against_measurements": "This method missed its check: for six elements, differences between mean shifts were 0.32 V off, where 0.25 was allowed and predicting no change gives 0.44. That supports a large change's direction, and not its size. The other quantities are unchecked. No measured shift was compared for Tc. No measured shift was compared for V.", "limits": "There is no silicon channel, gate metal or fixed charge, and the layer was put at the interface by hand. The potentials have no explicit long-range electrostatics. PET-MAD's energies favour large dipoles more than r²SCAN's do, so it probably exaggerates differences between layers. The slab's free faces can set its gap. The melt's height is fixed by an assumed volume for each oxide, which the added thickness mostly repeats.", "note": "This is one small glass. Its step scatters from glass to glass by 0.6 to 1.2 V, depending on the layer, so only the mean of many is a prediction. A state's shares are as the DFT code divides it among the atoms, and another division would give other shares.", "zero_of_the_shifts": "The blank only adds HfO₂ to HfO₂, which should shift nothing, yet its vacuum step lies 0.26 ± 0.05 V from that of the stack with no layer, for an unknown cause. So the zero of these shifts is unsure by about that much, and those from the blank were mostly more negative than the measured ones. This layer's mean shift is negative from the blank and positive from the stack with no layer, so the calculation doesn't show which way it moves a threshold.", "r2SCAN": {"vacuum_step_hafnia_less_silica_eV": -1.364, "slab_gap_eV": 1.801, "highest_filled_state_shares": {"O": 0.95, "Si": 0.0, "Hf": 0.03, "V": 0.02, "Tc": 0.0}, "lowest_empty_state_shares": {"O": 0.22, "Si": 0.0, "Hf": 0.01, "V": 0.76, "Tc": 0.01}, "threshold_shift_V": -0.261, "largest_force_left_eV_per_angstrom": 0.615, "dopants": {"Tc": {"effective_coordination_number": 3.91, "oxygen_bond_angstrom": 1.711, "share_of_its_oxygens_on_Si": 0.0, "share_of_its_oxygens_on_Hf": 0.38}, "V": {"effective_coordination_number": 3.75, "oxygen_bond_angstrom": 1.727, "share_of_its_oxygens_on_Si": 0.0, "share_of_its_oxygens_on_Hf": 0.59}}, "Si_O_Si_bridges": 48, "oxygens_on_one_Si": 0, "O_O_bonds": 0}, "structure_from_the_learned_potentials": {"cell_angstrom": [10.5, 10.5, 31.0], "elements": "O Si O O O O O O O O O O O Si Si Si O O Si Si O O O O Si Si O Si Si O Si O Si O O O O Si O Si Si O O O Si O O O O O Si O O O O O O O Si O Si O Si O O Si Si Si Si O O O O Hf O O O Hf O O O Hf O O Hf O O Hf Hf O O Hf O O O O Hf O O O O Hf Hf O Hf O Hf Hf O Hf O O O Hf O O Hf O O Hf O O O Hf Hf O Hf O O O O Hf Hf O O Hf O O O O O Hf O O V O O O O V O O O O O O V O V O O O O V O O O Tc O O V Tc O O", "tags": "100110001110111100110010000011100110110001111101011010011110000111001100121121222111221122211111122121222221211212221121221121112212211221112221111111111111111111111111111111", "positions_angstrom": [[7.628, 9.085, 12.3], [8.002, 7.991, 6.253], [7.133, 3.147, 7.624], [7.882, 6.582, 9.69], [0.933, 5.805, 10.635], [8.863, 3.274, 5.716], [6.727, 7.056, 5.866], [1.797, 2.548, 8.703], [9.752, 7.269, 12.248], [4.296, 5.69, 12.864], [3.157, 6.947, 10.965], [3.029, 1.208, 6.789], [10.191, 9.868, 12.354], [6.447, 10.198, 11.983], [9.808, 3.361, 11.972], [3.16, 6.856, 12.602], [7.755, 9.486, 5.591], [6.931, 1.698, 5.367], [4.722, 4.702, 11.612], [3.503, 9.747, 12.341], [6.109, 5.636, 7.999], [7.339, 0.576, 7.727], [10.401, 3.335, 10.472], [2.779, 5.827, 8.605], [5.842, 5.8, 6.412], [6.678, 1.872, 8.494], [9.803, 2.257, 8.172], [6.895, 0.259, 6.169], [4.809, 9.206, 9.727], [1.679, 6.408, 13.088], [0.384, 6.097, 12.163], [10.271, 7.116, 8.384], [10.006, 3.238, 6.853], [6.498, 5.021, 15.06], [5.514, 3.335, 12.022], [5.298, 10.439, 6.171], [5.774, 5.425, 10.62], [6.89, 2.577, 11.573], [10.113, 4.796, 7.299], [2.876, 5.554, 7.005], [8.895, 7.682, 9.042], [6.978, 2.233, 10.001], [8.207, 3.429, 11.898], [3.583, 9.454, 10.752], [9.165, 8.732, 11.811], [8.681, 7.849, 15.638], [8.03, 8.326, 7.838], [3.322, 4.4, 10.792], [1.516, 6.285, 6.42], [6.065, 10.028, 10.392], [0.66, 0.606, 12.001], [4.183, 9.732, 8.336], [7.062, 1.153, 12.304], [0.881, 2.665, 6.204], [4.234, 6.1, 6.281], [9.228, 8.767, 10.184], [3.37, 8.347, 13.154], [2.189, 0.252, 12.502], [2.496, 5.695, 10.177], [3.01, 3.944, 6.811], [10.464, 6.344, 6.96], [6.355, 4.455, 5.597], [4.367, 0.51, 7.374], [10.293, 4.697, 12.708], [0.58, 0.902, 10.385], [6.285, 6.369, 9.433], [2.219, 2.569, 7.123], [7.271, 3.165, 6.011], [0.38, 2.214, 9.424], [5.404, 7.727, 9.458], [9.401, 7.14, 5.954], [5.075, 1.674, 8.277], [5.756, 9.582, 19.965], [9.185, 10.015, 25.205], [3.985, 9.87, 21.744], [0.391, 9.842, 21.812], [5.685, 8.551, 23.812], [9.206, 5.711, 21.498], [2.185, 0.774, 23.625], [2.186, 3.299, 23.813], [7.436, 0.808, 25.581], [7.444, 8.352, 20.268], [5.58, 4.306, 19.989], [10.431, 1.978, 12.742], [7.434, 7.433, 24.101], [3.934, 6.059, 25.573], [9.063, 2.539, 16.703], [3.866, 3.112, 20.271], [2.186, 10.016, 25.206], [3.936, 8.867, 25.633], [9.183, 0.768, 23.622], [5.71, 0.43, 21.51], [7.479, 1.934, 21.766], [0.443, 1.321, 15.591], [2.151, 9.437, 20.151], [7.426, 7.082, 21.96], [0.558, 3.036, 20.249], [3.936, 0.809, 25.576], [2.186, 8.549, 23.814], [5.545, 1.862, 20.063], [5.686, 6.025, 23.62], [2.184, 5.709, 21.579], [3.935, 2.184, 24.106], [9.185, 3.294, 23.817], [5.685, 4.768, 25.202], [7.432, 3.618, 25.632], [3.934, 7.435, 24.103], [10.368, 1.098, 17.654], [7.434, 8.867, 25.628], [4.035, 8.443, 20.192], [3.926, 1.903, 21.987], [0.437, 3.616, 25.632], [7.514, 4.556, 21.436], [5.686, 10.017, 25.205], [9.187, 8.546, 23.814], [0.433, 6.057, 25.582], [9.246, 0.46, 21.431], [3.925, 7.121, 21.957], [9.189, 6.018, 23.621], [2.194, 0.425, 21.551], [2.18, 6.023, 23.623], [3.936, 3.618, 25.631], [9.206, 9.484, 19.939], [0.391, 8.371, 20.298], [0.435, 7.429, 24.107], [1.467, 10.492, 17.767], [5.649, 5.775, 21.492], [2.234, 1.859, 20.086], [0.436, 8.865, 25.633], [7.435, 6.06, 25.573], [0.968, 7.726, 18.199], [2.185, 4.767, 25.205], [7.434, 2.181, 24.107], [0.43, 4.568, 21.689], [2.28, 6.926, 19.998], [0.436, 2.181, 24.106], [5.685, 3.301, 23.811], [3.711, 8.59, 18.187], [0.476, 7.129, 21.95], [0.411, 1.893, 21.983], [5.688, 0.775, 23.624], [9.185, 4.766, 25.205], [0.433, 0.806, 25.577], [9.841, 1.447, 19.708], [2.186, 8.919, 17.442], [2.275, 8.677, 15.886], [0.425, 5.324, 17.339], [7.414, 8.077, 18.13], [9.199, 7.029, 20.06], [9.504, 1.926, 14.944], [3.021, 5.952, 17.469], [5.676, 7.081, 20.04], [6.499, 9.468, 15.884], [3.849, 4.572, 21.715], [5.01, 10.226, 12.78], [7.487, 9.861, 21.744], [9.72, 4.206, 17.805], [8.541, 0.697, 14.699], [7.467, 3.976, 15.719], [8.579, 3.501, 14.471], [8.923, 10.211, 17.222], [6.282, 2.67, 16.35], [3.621, 2.284, 15.423], [6.914, 3.108, 20.378], [7.746, 2.926, 19.051], [9.638, 4.491, 19.509], [0.555, 2.952, 18.105], [7.869, 8.901, 16.66], [8.304, 4.914, 17.016], [2.122, 4.492, 19.704], [1.783, 5.986, 18.405], [4.614, 2.145, 16.76], [3.949, 3.067, 18.082], [4.644, 0.544, 17.231]]}, "structure_after_r2SCAN": {"cell_angstrom": [10.5, 10.5, 31.0], "elements": "O Si O O O O O O O O O O O Si Si Si O O Si Si O O O O Si Si O Si Si O Si O Si O O O O Si O Si Si O O O Si O O O O O Si O O O O O O O Si O Si O Si O O Si Si Si Si O O O O Hf O O O Hf O O O Hf O O Hf O O Hf Hf O O Hf O O O O Hf O O O O Hf Hf O Hf O Hf Hf O Hf O O O Hf O O Hf O O Hf O O O Hf Hf O Hf O O O O Hf Hf O O Hf O O O O O Hf O O V O O O O V O O O O O O V O V O O O O V O O O Tc O O V Tc O O", "tags": "100110001110111100110010000011100110110001111101011010011110000111001100121121222111221122211111122121222221211212221121221121112212211221112221111111111111111111111111111111", "positions_angstrom": [[7.713, 9.012, 12.267], [8.002, 7.991, 6.253], [7.133, 3.147, 7.624], [7.896, 6.578, 9.697], [0.967, 5.684, 10.628], [8.863, 3.274, 5.716], [6.727, 7.056, 5.866], [1.797, 2.548, 8.703], [9.766, 7.139, 12.184], [4.325, 5.616, 12.873], [3.168, 6.871, 11.002], [3.029, 1.208, 6.789], [10.349, 9.699, 12.29], [6.516, 10.096, 11.946], [9.849, 3.195, 12.096], [3.172, 6.772, 12.642], [7.755, 9.486, 5.591], [6.931, 1.698, 5.367], [4.762, 4.651, 11.607], [3.579, 9.638, 12.316], [6.109, 5.636, 7.999], [7.339, 0.576, 7.727], [10.387, 3.17, 10.56], [2.779, 5.827, 8.605], [5.842, 5.8, 6.412], [6.678, 1.872, 8.494], [9.803, 2.257, 8.172], [6.895, 0.259, 6.169], [4.852, 9.166, 9.69], [1.686, 6.317, 13.091], [0.415, 5.975, 12.152], [10.271, 7.116, 8.384], [10.006, 3.238, 6.853], [7.494, 4.856, 15.134], [5.558, 3.289, 12.029], [5.298, 10.439, 6.171], [5.814, 5.393, 10.628], [6.919, 2.507, 11.589], [10.113, 4.796, 7.299], [2.876, 5.554, 7.005], [8.895, 7.682, 9.042], [7.002, 2.221, 10.005], [8.246, 3.294, 12.022], [3.645, 9.346, 10.737], [9.236, 8.629, 11.78], [9.813, 6.829, 15.486], [8.03, 8.326, 7.838], [3.381, 4.341, 10.76], [1.516, 6.285, 6.42], [6.118, 9.972, 10.358], [0.785, 0.447, 11.888], [4.183, 9.732, 8.336], [7.07, 1.066, 12.292], [0.881, 2.665, 6.204], [4.234, 6.1, 6.281], [9.263, 8.76, 10.165], [3.355, 8.281, 13.163], [2.304, 0.185, 12.426], [2.532, 5.634, 10.177], [3.01, 3.944, 6.811], [10.464, 6.344, 6.96], [6.355, 4.455, 5.597], [4.367, 0.51, 7.374], [10.369, 4.572, 12.721], [0.648, 0.786, 10.295], [6.306, 6.34, 9.436], [2.219, 2.569, 7.123], [7.271, 3.165, 6.011], [0.385, 2.157, 9.419], [5.412, 7.684, 9.427], [9.401, 7.14, 5.954], [5.075, 1.674, 8.277], [6.625, 8.241, 19.677], [10.056, 8.604, 24.932], [4.833, 8.49, 21.436], [1.241, 8.461, 21.542], [6.556, 7.14, 23.539], [10.096, 4.339, 21.23], [3.056, -0.637, 23.352], [3.057, 1.889, 23.541], [8.306, -0.602, 25.308], [8.307, 6.995, 20.0], [6.445, 2.96, 19.728], [10.564, 1.751, 12.726], [8.305, 6.022, 23.829], [4.804, 4.648, 25.3], [9.763, 1.638, 16.544], [4.757, 1.735, 20.023], [3.056, 8.606, 24.934], [4.807, 7.456, 25.36], [10.054, -0.642, 23.349], [6.572, -0.94, 21.232], [8.346, 0.558, 21.506], [0.809, 0.263, 15.184], [2.977, 8.126, 19.832], [8.277, 5.704, 21.68], [1.416, 1.658, 19.958], [4.806, -0.602, 25.304], [3.056, 7.139, 23.542], [6.418, 0.51, 19.799], [6.557, 4.615, 23.347], [3.055, 4.347, 21.306], [4.806, 0.773, 23.833], [10.056, 1.884, 23.544], [6.556, 3.357, 24.929], [8.303, 2.208, 25.359], [4.804, 6.024, 23.831], [11.068, -0.1, 17.246], [8.305, 7.456, 25.356], [4.896, 7.117, 19.874], [4.794, 0.506, 21.714], [1.307, 2.205, 25.359], [8.388, 3.187, 21.193], [6.557, 8.607, 24.932], [10.058, 7.135, 23.541], [1.303, 4.646, 25.309], [10.108, -0.9, 21.137], [4.801, 5.745, 21.686], [10.059, 4.608, 23.348], [3.042, -0.938, 21.266], [3.05, 4.612, 23.35], [4.807, 2.207, 25.358], [10.064, 8.139, 19.643], [1.23, 7.032, 20.025], [1.306, 6.018, 23.834], [2.067, 9.16, 17.287], [6.502, 4.431, 21.213], [3.102, 0.524, 19.814], [1.307, 7.455, 25.36], [8.305, 4.649, 25.3], [1.854, 6.392, 17.977], [3.056, 3.356, 24.932], [8.305, 0.771, 23.834], [1.32, 3.176, 21.435], [3.229, 5.588, 19.725], [1.306, 0.77, 23.833], [6.556, 1.89, 23.538], [4.53, 7.436, 17.88], [1.359, 5.744, 21.658], [1.273, 0.501, 21.694], [6.559, -0.636, 23.352], [10.056, 3.355, 24.932], [1.304, -0.604, 25.304], [10.682, 0.106, 19.409], [2.967, 7.618, 17.161], [3.068, 7.193, 15.649], [1.348, 4.037, 17.1], [8.269, 6.796, 17.839], [10.055, 5.688, 19.809], [9.942, 1.205, 14.748], [3.988, 4.631, 17.248], [6.529, 5.737, 19.75], [7.312, 7.955, 15.462], [4.698, 3.188, 21.45], [5.098, 10.055, 12.764], [8.354, 8.485, 21.466], [10.572, 3.029, 17.604], [8.748, 0.214, 14.519], [8.204, 3.556, 15.678], [9.265, 2.98, 14.447], [9.385, 9.222, 16.929], [6.891, 2.289, 16.011], [4.272, 1.711, 15.077], [7.784, 1.766, 20.155], [8.632, 1.62, 18.843], [10.523, 3.196, 19.315], [1.358, 1.654, 17.825], [8.673, 7.681, 16.395], [9.17, 4.028, 17.092], [2.968, 3.178, 19.395], [2.73, 4.652, 18.167], [5.382, 1.36, 16.27], [4.728, 1.755, 17.829], [5.686, -0.288, 16.223]]}, "run_times": ["melt and quench of 2 cells with the learned potential PET-MAD, 64 runs (174 atoms): 2,580 to 5,944 s each on 4 vCPUs (AMD EPYC, Intel Xeon).", "r²SCAN relaxation, 127 runs (174 atoms): 127 to 1,290 s each on 16 vCPUs (AMD EPYC, Intel Xeon).", "HSE06 single point, 4 runs (174 atoms): 1,443 to 2,003 s each on 16 vCPUs (Intel Xeon)."]}